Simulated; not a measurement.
{"formula": "Rb2ThBr4Cl2", "space_group": "C2/m", "property": "spin–orbit splittings at the band edges", "method": {"name": "r²SCAN with spin–orbit coupling", "program": "dft", "known_error": "In our tests on 11 semiconductors with no atom heavier than tellurium, r²SCAN's split-off energies were typically 5% under the measured ones (in Carrier and Wei, arXiv:cond-mat/0403409), while its gaps are usually too narrow, and its spin splittings have had only one test against measurement (Sakano et al., arXiv:1205.3005)."}, "notes": ["The bands, and so the gap, were made self-consistent with spin–orbit coupling, with no atom moved.", "The crystal has an inversion, which with time reversal keeps every level twofold, so no band's spins are split.", "Coordinates of k are in the reciprocal axes of the conventional cell.", "The remaining notes are on the crystal's structure and ground state.", "The gap of a halide in r²SCAN+rVV10 is typically 25 to 35% too narrow, by our tests."], "values": {"r²SCAN_gap_without_the_coupling_eV": 4.59, "r²SCAN_gap_with_the_coupling_eV": 4.51, "valence_top_at": "near k = (0.17, 0, 0)", "conduction_bottom_at": "near k = (0, 0, 0.08)", "valence_spin_splitting_meV": 0, "valence_spin_splitting_coefficient_α_eV_Å": 0, "conduction_spin_splitting_meV": 0, "conduction_spin_splitting_coefficient_α_eV_Å": 0}, "structure": {"cell": {"a": 13.061, "b": 7.726, "c": 7.93, "beta": 128.11}, "sites": [["Rb", "4i", 0.247, 0, 0.7633], ["Th", "2a", 0, 0, 0], ["Br", "8j", 0.0378, 0.2573, 0.2897], ["Cl", "4i", 0.2527, 0, 0.1844]], "relaxed_in": "r²SCAN+rVV10", "starting_structure": "a calculated one, made by putting other elements into a structure from the Materials Project or the Crystallography Open Database and relaxing it with the learned potential PET-OMat"}, "ground_state": {"method": "r²SCAN+rVV10", "program": "dft", "energy_above_hull_meV_per_atom": 34, "magnetic_order": "none"}, "notes_on_the_results": {"notes": ["Without the coupling, neither edge is a threefold level that lies clear of the other bands, so no split-off energy is given."]}, "run_times": {"this_property": ["r²SCAN single point, 2 runs (9 atoms): 6 s (3×3×3 k-mesh) and 11 s (5×5×5 k-mesh) on 4 vCPUs (AMD EPYC).", "r²SCAN single point with band energies (9 atoms, 3×3×3 k-mesh, bands at 77 k-points): 10 s on 16 vCPUs (AMD EPYC).", "r²SCAN single point with band energies (9 atoms, 3×3×3 k-mesh, bands at 5 k-points): 8 s on 4 vCPUs (AMD EPYC).", "r²SCAN+SOC single point with band energies (9 atoms, 3×3×3 k-mesh, with a search for the band edges over many further k-points): 10 s on 16 vCPUs (AMD EPYC).", "Together these used 7.0 vCPU-minutes."]}}